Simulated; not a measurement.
{"formula": "Ba2MgAs2", "space_group": "Cmc2_1", "property": "point defect", "of": {"defect": "interstitial Mg"}, "method": {"name": "HSE06 supercell at one k-point, with the atoms held where r²SCAN+rVV10 left them after a search in PBEsol, and corrected for its size", "program": "VASP 6.6.1, with our DFT code for the band gap and the permittivities, and pydefect 0.10.1 for the correction"}, "notes": ["Charges from +2 to 0 were calculated, in a supercell of 50 atoms whose images lie 12.1 Å apart. There, at one mean-value k-point, away from Γ, VASP relaxed seven defect structures with PBEsol, and then, with r²SCAN+rVV10, the best at each charge that the defect held. A relaxation stops, often at its first step in the second functional, once it is predicted to gain under 4 meV more in the first or 8 meV in the second, and that gain is counted. One that runs out of steps may have up to 50 meV left. The size correction (after Kumagai and Oba) uses a static permittivity of 15.2 to 15.7 by axis.", "Only its likeliest places were calculated, so a lower one may have been missed. Only the nearest neighbours are listed, so longer bonds may be left out.", "The remaining notes are on the crystal's structure and ground state.", "The gap in r²SCAN+rVV10 is typically 20 to 30% too narrow, by our tests."], "caution": "Some of these results are doubtful; see the notes after them.", "structure": {"cell": {"a": 4.58, "b": 17.3, "c": 8.138}, "sites": [["Ba", "4a", 0, 0.0422, 0], ["Ba", "4a", 0, 0.2037, 0.3275], ["Mg", "4a", 0, 0.4072, 0.1411], ["As", "4a", 0, 0.168, 0.7135], ["As", "4a", 0, 0.4437, 0.8031]], "relaxed_in": "r²SCAN+rVV10", "starting_structure": "a calculated one from the Open Quantum Materials Database"}, "values": {"host_band_gap_eV": 1.46, "stable_charges": [2, 1, 0], "further_charges_may_be_stable": true, "transition_levels": [{"charges": "+2/+1", "above_valence_band_eV": null, "below_conduction_band_eV": null}, {"charges": "+1/0", "above_valence_band_eV": null, "below_conduction_band_eV": null}]}, "ground_state": {"method": "r²SCAN+rVV10", "program": "our DFT code", "energy_above_hull_meV_per_atom": 0, "magnetic_order": "none"}, "notes_on_the_results": {"notes": ["VASP then ran HSE06 on three of the defect's structures and on the perfect cell, with the atoms held. Those are the states that were stable in r²SCAN or might become so, and the hybrid hasn't tested any other charge. The valence-band top is the perfect cell's highest level, moved by r²SCAN's step from its k-point to the true top, and the gap of 1.5 eV is HSE06's by our DFT code.", "A carrier is widely spread in the hybrid. In so small a cell its exchange with itself and the size correction then make its level too deep, so that isn't settled.", "As the Fermi level rises through the gap, the defect's charge goes from +2 to +1, then 0. (+2/+1) isn't settled, and came out 1.16 eV above the valence-band top and 0.30 eV below the conduction-band bottom. (+1/0) isn't settled, and came out 1.17 eV above the valence-band top and 0.29 eV below the conduction-band bottom. No negative state was found to be stable in the gap.", "Counting from the valence-band top, the study from r²SCAN+rVV10's energies, in the same gap, has (+2/0) at 1.16 eV.", "At a charge of +2, it has 4 As at 2.79 to 3.03 Å, 1 Ba at 3.23 Å and 1 Mg at 3.34 Å, and one Ba atom has moved 0.7 Å away from it. At a charge of +1, with one unpaired electron, it has 4 As at 2.79 to 3.39 Å and 2 Ba at 3.21 to 3.40 Å. At a charge of 0, it has 2 As at 2.75 to 2.86 Å and 2 Ba at 3.17 to 3.35 Å.", "At a charge of +1 a carrier has a wide orbital, which in so small a cell gains up to 0.08 eV too much by exchange with itself, so it may be bound that much less.", "No run was made at a negative charge, since the search stops where PBEsol shows no level of the defect's own for more electrons, so such a state isn't ruled out.", "Another form of this crystal is 2 meV per atom lower, so this one may be unstable to a distortion that this supercell can't hold."], "on_the_method": {"known_error": "This sort of defect wasn't checked systematically, but donors' levels deeper than 0.1 eV were 0.3 eV from measured ones on average, and anion vacancies' 0.5 eV."}}, "run_times": {"this_property": ["Our DFT code, r²SCAN single point, 2 runs (10 atoms): 12 s (36 k-points) and 25 s (144 k-points) on 4 vCPUs (AMD EPYC).", "Our DFT code, r²SCAN single point with band energies, 2 runs (10 atoms, 36 k-points): 18 s (bands at 17 k-points) and 36 s (bands at 62 k-points) on 4 vCPUs (AMD EPYC).", "Our DFT code, HSE06 single point with band energies (10 atoms, 48 k-points, bands at 2 k-points): 2.8 min on 16 vCPUs (AMD EPYC).", "Our DFT code, r²SCAN single point with band energies (10 atoms, 80 k-points, bands at 4 k-points): 18 s on 4 vCPUs (AMD EPYC).", "Our DFT code, r²SCAN DFPT Γ-point phonons, permittivity and Born charges with their ground state (10 atoms, 80 k-points, further k-points of its own for the field's response): 79 s on 16 vCPUs (AMD EPYC).", "pydefect, finite-size charge corrections, 9 runs: 2 to 3 s each on 4 vCPUs, summing to 22 s.", "Its runs, timed or not, include those on the perfect crystal, and the semilocal search for the defect's structures."]}}